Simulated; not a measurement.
{"formula": "Ca6La2Mn7CrO24", "space_group": "P-1", "property": "orbital make-up of the electronic states", "method": {"name": "r²SCAN+U (U = 1.7 eV on Mn and 1 eV on Cr), with Löwdin's projections of the states", "program": "our DFT code", "known_error": "In our tests on eleven compounds of Cr to Ni, VASP's U, which acts on other orbitals than our DFT code's, gave the d states 1 to 9 points more of the valence edge, in one made the lowest empty state another band's, and moved the d states' centre up by up to 0.4 eV and the anion's p down by up to 0.6 in the five where those were compared, while another choice of orbitals often changes a share by 10 to 60% of itself."}, "notes": ["Our DFT code projects the states on free atoms' orbitals, made orthogonal by Löwdin's method, and our own script averages over energy, so counts and shares are approximate.", "A shell's centre is the mean energy of the middle 80% of its filled states, over all its element's atoms, and its marks are the means around their 10% and 90% points. Its count includes its share of the bonds, so a formally empty shell has one too.", "What a shell has below the lowest energy that is counted, as in the 2s bands of N, O and F, is left out, so its count can be short.", "Energies are from the Fermi level, and states are counted down to −12 eV. A shell may have gaps between its marks, so its centre is a mean and needn't be a level. Weight in a distant band can pull a mark far out, and the centre too.", "The U lowers the filled states of the shell that it acts on and raises the empty ones, so these figures depend on its size.", "Densities of states are of both spins, and are converged to about 5%, except beside narrow peaks and in dips. Those at the Fermi level are averaged over about 0.1 eV, so beside a steep edge they take in its tail.", "The rest of the states lies in shells that aren't named, such as most elements' outer s, or in no orbital, as between the atoms. Most metals' empty p shells aren't projected on, so their neighbours' counts and shares take in part of that weight.", "The empty d shell of Ca is projected on for the shares, and not for the counts.", "The d shells of Ca and La are wide enough to take in part of the neighbours' states, so their weight in the filled states and at the Fermi level can be too high.", "The f shell of La is empty in the free atom, so its count is mixed in from other states, and its weight in the filled states and at the Fermi level depends much on the projection.", "The remaining notes are on the crystal's structure and ground state.", "r²SCAN+U can choose the wrong magnetic order, or give one to a crystal that really has none."], "caution": "The crystal's structure or ground state is in some doubt; see the notes after the results.", "structure": {"cell": {"a": 7.573, "b": 7.543, "c": 7.548, "alpha": 89.87, "beta": 89.98, "gamma": 89.92}, "sites": [["Ca", "2i", 0.2506, 0.7566, 0.2572], ["Ca", "2i", 0.2516, 0.7633, 0.7638], ["Ca", "2i", 0.2525, 0.2684, 0.7685], ["La", "2i", 0.2507, 0.2529, 0.2671], ["Mn", "1a", 0, 0, 0], ["Mn", "1b", 0, 0, 0.5], ["Mn", "1c", 0, 0.5, 0], ["Mn", "1d", 0.5, 0, 0], ["Mn", "1e", 0.5, 0.5, 0], ["Mn", "1f", 0.5, 0, 0.5], ["Mn", "1g", 0, 0.5, 0.5], ["Cr", "1h", 0.5, 0.5, 0.5], ["O", "2i", 0.0021, 0.0403, 0.2504], ["O", "2i", 0.0308, 0.7494, 0.0379], ["O", "2i", 0.035, 0.5396, 0.7503], ["O", "2i", 0.0433, 0.249, 0.5368], ["O", "2i", 0.2432, 0.5297, 0.4609], ["O", "2i", 0.2493, 0.4659, 0.0279], ["O", "2i", 0.2502, 0.0353, 0.993], ["O", "2i", 0.2493, 0.956, 0.4944], ["O", "2i", 0.4589, 0.2433, 0.5347], ["O", "2i", 0.4679, 0.5365, 0.7564], ["O", "2i", 0.4689, 0.7506, 0.0383], ["O", "2i", 0.4979, 0.0403, 0.2495]], "relaxed_in": "r²SCAN+U (U = 1.7 eV on Mn and 1 eV on Cr)", "starting_structure": "a calculated one from the Alexandria database"}, "values": {"filled_shells": {"La 5d": {"electrons_per_atom": 1.2, "centre_eV": -3.8, "lower_mark_eV": -6.1, "upper_mark_eV": -1.8}, "La 4f": {"electrons_per_atom": 0.2, "centre_eV": -2.73, "lower_mark_eV": -5.4, "upper_mark_eV": -1.5}, "Mn 3d": {"electrons_per_atom": 4.8, "centre_eV": -4.77, "lower_mark_eV": -6.4, "upper_mark_eV": -1.8}, "Cr 3d": {"electrons_per_atom": 4.1, "centre_eV": -2.53, "lower_mark_eV": -5.3, "upper_mark_eV": -0.4}, "O 2p": {"electrons_per_atom": 5.0, "centre_eV": -3.35, "lower_mark_eV": -5.9, "upper_mark_eV": -1.5}}, "states_at_the_fermi_level_per_eV_per_atom": 0.071, "mean_states_per_eV_per_atom_in_ranges_from_the_fermi_level": {"−1.5 to 0 eV": 0.26, "−0.3 to 0 eV": 0.065, "0 to 0.3 eV": 0.1, "0 to 1.5 eV": 0.089}, "shares_at_the_fermi_level_percent": {"Mn 3d": 58, "O 2p": 33, "Ca 3d": 1, "the rest": 8}, "states_at_the_fermi_level_per_eV_per_atom_of_its_element": {"Ca 3d": 0.003, "La 5d": 0.004, "La 4f": 0.002, "Mn 3d": 0.23, "Cr 3d": 0.009, "O 2p": 0.039}}, "ground_state": {"method": "r²SCAN+U", "program": "our DFT code", "energy_above_hull_meV_per_atom": 10, "magnetic_order": "ferrimagnetic", "kind_of_order_is_decided_in_this_method": false}, "notes_on_the_results": {"notes": ["Within 1.5 eV of the Fermi level the density of states, per eV and atom and averaged over about 0.1 eV, is highest (1.23) at the lower end of that range. Unaveraged, it is under 0.002, as in a gap or a very light band, from about −1.08 to −0.68 eV.", "The remaining notes are on the crystal's structure and ground state.", "The magnetic order is undecided, since the lowest states are too close to rank with confidence.", "The electrons with a U may settle in several states, and this is the lowest that a search found in this cell.", "The ground state's Fermi level lies about 0.7 eV above a gap of about 0.4 eV, with 4 electrons between them for every 40 atoms.", "The crystal comes out as a metal with its U, which suits insulators: a U favours moments, and an order of charges or orbitals that would open a gap can be missed."]}, "run_times": {"this_property": ["Our DFT code, r²SCAN+U single point with density of states, 2 runs (40 atoms, 5×5×5 k-mesh, 9×9×9 k-mesh for the density of states, spin-polarised): 12 to 14 min each on 16 vCPUs (AMD EPYC).", "Of these, the runs added for the analysis of the shells (methods run: r²SCAN+U) used 3.8 vCPU-hours.", "Of these, the runs added for the analysis of the Fermi level (methods run: r²SCAN+U) used 3.1 vCPU-hours.", "A calculation may also rest on runs that weren't added for it."]}}